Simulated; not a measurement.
{"formula": "Pb3Zn3(TeO6)(PO4)2", "space_group": "P321", "property": "Raman spectrum", "method": {"name": "harmonic modes at Γ, from force constants, Born charges and Raman tensors by perturbation theory in r²SCAN, with Placzek's formula for a powder's areas at 532 nm and 300 K, off resonance", "program": "The DFT code, with our own scripts for the modes, their symmetries and their areas", "known_error": "In our tests on 40 insulators, half of 110 measured Raman lines were met within 1.4%, and nine in ten within 7%; the line of largest area was the one that is measured strongest in 8 of 10 crystals (whose spectra we took from memory), and no efficiency was set against a measured one."}, "notes": ["Strongest means of largest area. Widths aren't calculated, and a narrow line may stand taller.", "Only a few kinds of bond are examined in naming a mode's motion, so it may also stretch others.", "The vibrations are calculated without spin–orbit coupling, which can shift them with such heavy atoms.", "Stability away from Γ wasn't calculated.", "The remaining notes are on the crystal's structure and ground state.", "The gap in r²SCAN is typically 20 to 30% too narrow, by our tests.", "With spin–orbit coupling a gap in r²SCAN is usually too narrow, so it needn't be nearer the real one than the gap without."], "caution": "Some of these results are doubtful; see the notes after them.", "structure": {"cell": {"a": 8.402, "c": 5.195}, "sites": [["Pb", "3e", 0.4063, 0, 0], ["Zn", "3f", 0.7506, 0, 0.5], ["P", "2d", "1/3", "2/3", 0.4526], ["Te", "1a", 0, 0, 0], ["O", "2d", "1/3", "2/3", 0.7458], ["O", "6g", 0.0923, 0.2165, 0.7883], ["O", "6g", 0.2007, 0.7269, 0.3382]], "relaxed_in": "r²SCAN", "starting_structure": "a measured one from the Crystallography Open Database"}, "values": {"lines_allowed_by_symmetry": 32, "strongest_line_cm-1": 85, "strongest_line_percent_of_area": 21, "strongest_line_efficiency_1e-9_per_cm_per_sr": 95, "total_efficiency_1e-9_per_cm_per_sr": 450, "lines": [{"frequency_cm-1": 43, "symmetry": "E", "area_percent_of_strongest": null, "kinetic_energy_and_motion": "Pb 78%"}, {"frequency_cm-1": 55, "symmetry": "E", "area_percent_of_strongest": 62, "kinetic_energy_and_motion": "Pb 93%"}, {"frequency_cm-1": 85, "symmetry": "A1", "area_percent_of_strongest": 100, "kinetic_energy_and_motion": "Pb 78%"}, {"frequency_cm-1": 92, "symmetry": "E", "area_percent_of_strongest": 3, "kinetic_energy_and_motion": "Zn 32%, Pb 31%, O 25%"}, {"frequency_cm-1": 99, "symmetry": "E", "area_percent_of_strongest": 6, "kinetic_energy_and_motion": "O 46%, Zn 28%, Pb 16%"}, {"frequency_cm-1": 114, "symmetry": "A1", "area_percent_of_strongest": 9, "kinetic_energy_and_motion": "O 80%; turns PO₄ groups"}, {"frequency_cm-1": 118, "symmetry": "E", "area_percent_of_strongest": 9, "kinetic_energy_and_motion": "O 48%, Zn 32%"}, {"frequency_cm-1": 140, "symmetry": "E", "area_percent_of_strongest": 19, "kinetic_energy_and_motion": "O 53%, Zn 27%"}, {"frequency_cm-1": 159, "symmetry": "E", "area_percent_of_strongest": 7, "kinetic_energy_and_motion": "O 64%"}, {"frequency_cm-1": 163, "symmetry": "A1", "area_percent_of_strongest": 26, "kinetic_energy_and_motion": "O 46%, Zn 32%"}, {"frequency_cm-1": 192, "symmetry": "A1", "area_percent_of_strongest": 6, "kinetic_energy_and_motion": "Zn 49%, O 33%, P 15%"}, {"frequency_cm-1": 197, "symmetry": "E", "area_percent_of_strongest": 2, "kinetic_energy_and_motion": "Zn 56%, O 36%"}, {"frequency_cm-1": 222, "symmetry": "E", "area_percent_of_strongest": "<1", "kinetic_energy_and_motion": "O 47%, Zn 41%"}, {"frequency_cm-1": 244, "symmetry": "E", "area_percent_of_strongest": 5, "kinetic_energy_and_motion": "O 79%"}, {"frequency_cm-1": 278, "symmetry": "E", "area_percent_of_strongest": 4, "kinetic_energy_and_motion": "O 73%, Zn 21%"}, {"frequency_cm-1": 279, "symmetry": "A1", "area_percent_of_strongest": 3, "kinetic_energy_and_motion": "O 95%"}, {"frequency_cm-1": 324, "symmetry": "E", "area_percent_of_strongest": 8, "kinetic_energy_and_motion": "O 74%, Te 22%"}, {"frequency_cm-1": 422, "symmetry": "E", "area_percent_of_strongest": 3, "kinetic_energy_and_motion": "O 95%; bends PO₄ groups"}, {"frequency_cm-1": 431, "symmetry": "E", "area_percent_of_strongest": 10, "kinetic_energy_and_motion": "O 96%; bends PO₄ groups"}, {"frequency_cm-1": 477, "symmetry": "E", "area_percent_of_strongest": 4, "kinetic_energy_and_motion": "O 98%"}, {"frequency_cm-1": 526, "symmetry": "E", "area_percent_of_strongest": 15, "kinetic_energy_and_motion": "O 76%"}, {"frequency_cm-1": 538, "symmetry": "E", "area_percent_of_strongest": 3, "kinetic_energy_and_motion": "O 68%, P 31%; bends PO₄ groups"}, {"frequency_cm-1": 557, "symmetry": "A1", "area_percent_of_strongest": 1, "kinetic_energy_and_motion": "O 99%"}, {"frequency_cm-1": 572, "symmetry": "E", "area_percent_of_strongest": 2, "kinetic_energy_and_motion": "O 78%; bends PO₄ groups"}, {"frequency_cm-1": 596, "symmetry": "A1", "area_percent_of_strongest": 11, "kinetic_energy_and_motion": "O 78%, P 21%; bends PO₄ groups"}, {"frequency_cm-1": 630, "symmetry": "E", "area_percent_of_strongest": "<1", "kinetic_energy_and_motion": "O 96%; stretches Te–O and Zn–O"}, {"frequency_cm-1": 704, "symmetry": "E", "area_percent_of_strongest": 5, "kinetic_energy_and_motion": "O 94%; stretches Te–O and Zn–O"}, {"frequency_cm-1": 726, "symmetry": "A1", "area_percent_of_strongest": 89, "kinetic_energy_and_motion": "O 99%; stretches Te–O and Zn–O"}, {"frequency_cm-1": 949, "symmetry": "A1", "area_percent_of_strongest": 57, "kinetic_energy_and_motion": "O 100%; stretches P–O symmetrically"}, {"frequency_cm-1": 982, "symmetry": "E", "area_percent_of_strongest": "<1", "kinetic_energy_and_motion": "O 59%, P 41%; stretches P–O antisymmetrically"}, {"frequency_cm-1": 1002, "symmetry": "E", "area_percent_of_strongest": "<1", "kinetic_energy_and_motion": "O 61%, P 39%; stretches P–O antisymmetrically"}, {"frequency_cm-1": 1063, "symmetry": "A1", "area_percent_of_strongest": 5, "kinetic_energy_and_motion": "O 57%, P 43%; stretches P–O antisymmetrically"}], "optical_modes_by_where_symmetry_allows_them": {"Raman": "10A1", "infrared": "12A2", "Raman and infrared": "22E"}, "mean_electronic_permittivity": 3.71}, "ground_state": {"method": "r²SCAN", "program": "dft", "energy_above_hull_meV_per_atom": 0, "magnetic_order": "none"}, "notes_on_the_results": {"notes": ["Its lines under 50 cm⁻¹ aren't counted among the strongest, in the shares or in the efficiencies. They lie close to the laser's own line, and their areas go nearly as the inverse square of an unsure frequency. As calculated, and in percent of the strongest line above 50 cm⁻¹, the area is 180 at 43 cm⁻¹.", "The line at 726 cm⁻¹ is 89% as strong as the strongest, so a small error could make them change places.", "In the vibration at 85 cm⁻¹, with the largest move of an atom taken as 0.1 Å, the first-order changes of length include −0.01 to +0.02 Å for Zn–O (1.92 to 1.98 Å long, and changing most at 1.98) and +0.06 to +0.09 Å for Pb–O (2.36 to 2.72 Å long, and changing most at 2.72).", "For the three strongest lines above 50 cm⁻¹, the sites with at least 15% of the kinetic energy are: Pb (78%) in the A1 line at 85 cm⁻¹; O2 (99%) in the A1 line at 726 cm⁻¹; Pb (93%) in the E line at 55 cm⁻¹. An element's sites are numbered in the structure's order.", "Polar modes are given at their transverse frequencies, with only the Raman area that is scattered within about 15 cm⁻¹ of those. Their longitudinal and oblique waves scatter at other frequencies, up to 1101 cm⁻¹, and are left out of the lines, the total and the shares."]}, "run_times": {"this_property": ["r²SCAN DFPT Γ-point phonons, permittivity and Born charges with their ground state (23 atoms, 36 k-points, further k-points of its own for the field's response): 66 s on 16 vCPUs (AMD EPYC).", "r²SCAN DFPT Raman tensors and χ⁽²⁾ with their ground state (23 atoms, 12 k-points, 36-point k-mesh for the density and further k-points of its own for the field's response): 1.8 min on 16 vCPUs (AMD EPYC).", "Together these used 47 vCPU-minutes."]}}